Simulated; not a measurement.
{"formula": "NaSr2MnH6", "space_group": "Fm-3m", "property": "Bader charges", "method": {"name": "r²SCAN, with Bader's analysis of the density", "program": "our DFT code", "known_error": "In our tests on over 100 crystals, our DFT code's and VASP's mean charges of an element differed by 0.01 e in the median, and by about 0.3 e at most, in perchlorates, where our DFT code's match a calculation with all the electrons."}, "notes": ["A Bader charge is not an oxidation state: in a salt it's usually smaller, and in an alloy it also counts how the atoms share the space.", "Our own script averages the atoms' charges, and gives any maximum of the density on a bond between two like atoms of a non-metal or metalloid to those atoms.", "The remaining notes are on the crystal's structure and ground state.", "The gap in r²SCAN is typically 20 to 30% too narrow, by our tests."], "values": {"mean_charges_e": {"Na": 0.8, "Sr": 1.43, "Mn": 0.45, "H": -0.68}, "mean_basin_volumes_Å3": {"Na": 8.1, "Sr": 18.5, "Mn": 12.6, "H": 9.2}}, "structure": {"cell": {"a": 7.677}, "sites": [["Na", "4a", 0, 0, 0], ["Sr", "8c", 0.25, 0.25, 0.25], ["Mn", "4b", 0.5, 0.5, 0.5], ["H", "24e", 0.2781, 0, 0]], "relaxed_in": "r²SCAN", "starting_structure": "a calculated one from the Open Quantum Materials Database"}, "ground_state": {"method": "r²SCAN", "program": "our DFT code", "energy_above_hull_meV_per_atom": 60, "magnetic_order": "none"}, "run_times": {"this_property": ["Our DFT code, r²SCAN single point with Bader charges (10 atoms, 7×7×7 k-mesh): 4 s on 4 vCPUs (AMD EPYC)."]}}